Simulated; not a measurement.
{"formula": "Ba3Al3As5", "space_group": "R-3c", "property": "point defect", "of": {"defect": "interstitial As"}, "method": {"name": "HSE06 supercell at one k-point, with the atoms held where r²SCAN+rVV10 left them after a search in PBEsol, and corrected for its size", "program": "VASP 6.6.1, with our DFT code for the band gap and the permittivities, and pydefect 0.10.1 for the correction"}, "notes": ["Charges from −1 to −3 were calculated, in a supercell of 66 atoms whose images lie 13.1 Å apart. There, at one mean-value k-point, away from Γ, VASP relaxed nine defect structures with PBEsol, and then, with r²SCAN+rVV10, the best at each charge that the defect held. A relaxation stops, often at its first step in the second functional, once it is predicted to gain under 4 meV more in the first or 8 meV in the second, and that gain is counted. One that runs out of steps may have up to 50 meV left. The size correction (after Kumagai and Oba) uses a static permittivity of 16.1.", "Only its likeliest places were calculated, so a lower one may have been missed. Only the nearest neighbours are listed, so longer bonds may be left out.", "The remaining notes are on the crystal's structure and ground state.", "The gap in r²SCAN+rVV10 is typically 20 to 30% too narrow, by our tests."], "caution": "Some of these results are doubtful; see the notes after them.", "values": {"host_band_gap_eV": 1.95, "stable_charges": null, "transition_levels": [{"charges": "0/-1", "above_valence_band_eV": null, "below_conduction_band_eV": null}, {"charges": "-1/-3", "above_valence_band_eV": null, "below_conduction_band_eV": null}]}, "structure": {"cell": {"a": 14.969, "c": 29.713}, "sites": [["Ba", "6a", 0, 0, 0.25], ["Ba", "12c", 0, 0, 0.1017], ["Ba", "36f", 0.0243, 0.472, 0.3272], ["Al", "18e", 0.271, 0, 0.25], ["Al", "36f", 0.0315, 0.4767, 0.0489], ["As", "18e", 0.6306, 0, 0.25], ["As", "36f", 0.0393, 0.2237, 0.9313], ["As", "36f", 0.0633, 0.1988, 0.3117]], "relaxed_in": "r²SCAN+rVV10", "starting_structure": "a measured one from the Crystallography Open Database"}, "ground_state": {"method": "r²SCAN+rVV10", "program": "our DFT code", "energy_above_hull_meV_per_atom": 0, "magnetic_order": "none"}, "notes_on_the_results": {"notes": ["VASP then ran HSE06 on two of the defect's structures and on the perfect cell, with the atoms held. Those are the states that were stable in r²SCAN or might become so, and the hybrid hasn't tested any other charge. The valence-band top is the perfect cell's highest level, moved by r²SCAN's step from its k-point to the true top, and the gap of 1.9 eV is HSE06's by our DFT code.", "The study in r²SCAN has these doubts. A separate search, for the crystal's doping limits, found this defect lower, with a formation energy at the valence-band top of 0.62 eV at a charge of +3 and 0.31 eV at +1. So which charges are stable isn't settled, nor is any level or energy that this undercuts. No charge more positive than −1 was calculated. The defect may rearrange again to take more carriers, so which of those are stable isn't known. The hybrid ran only on its structures, so a level beside a charge of +3, +1, 0 and −1 isn't settled here either.", "As the Fermi level rises through the gap, the defect's charge seems to go from 0 to −1, then −3. (0/−1) isn't settled: at a charge of 0, its hole might trap itself in so polar a crystal, and no distortion that would trap it was calculated. (−1/−3) isn't settled: at a charge of −2, not every starting structure settled in the search for a distortion that traps its hole. Whatever that state's energy, the charges −1 and −3 cross 1.84 eV above the valence-band top and 0.11 eV below the conduction-band bottom. The charge of −1 may not be stable at all, since the state at a charge of −2 may lie lower. It isn't known whether the defect can turn positive.", "Counting from the valence-band top, the study from r²SCAN+rVV10's energies, in the same gap, has (0/−1) not settled; (−1/−3) unsettled at 1.82 eV. Not all of that study's levels are settled.", "At a charge of −3, it has 2 Al at 2.43 Å and 3 Ba at 3.09 to 3.15 Å, and one As atom has moved 1.0 Å away from it. At a charge of −1, it has 1 Al at 2.34 Å, 1 As at 2.44 Å and 2 Ba at 3.06 to 3.16 Å.", "Not every starting structure settled in the search for a distortion that traps a hole at a charge of −3, so a lower state at a charge of −2 may have been missed."], "on_the_method": {"known_error": "This sort of defect wasn't checked systematically, but donors' levels deeper than 0.1 eV were 0.3 eV from measured ones on average, and anion vacancies' 0.5 eV."}}, "run_times": {"this_property": ["Our DFT code, r²SCAN single point, 2 runs (66 atoms): 17 s (9 k-points) and 25 s (3×3×3 k-mesh) on 16 vCPUs (AMD EPYC).", "Our DFT code, r²SCAN single point with band energies, 3 runs (66 atoms): from 31 s (16 k-points, bands at 4 k-points) to 75 s (9 k-points, bands at 25 k-points) on 16 vCPUs (AMD EPYC), summing to 2.9 min.", "Our DFT code, HSE06 single point (66 atoms, 4 k-points): 9.6 min on 32 vCPUs (AMD EPYC).", "Our DFT code, r²SCAN DFPT Γ-point phonons, permittivity and Born charges with their ground state (66 atoms, 2×2×2 k-mesh, further k-points of its own for the field's response): 7.6 min on 16 vCPUs (AMD EPYC).", "pydefect, finite-size charge corrections, 24 runs: 2 to 5 s each on 4 vCPUs, summing to 81 s.", "Its runs, timed or not, include those on the perfect crystal, and the semilocal search for the defect's structures."]}}